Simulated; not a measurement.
{"formula": "CaAs2O6", "space_group": "P6_3/mcm", "property": "relaxed structure and formation energy", "method": {"name": "r²SCAN", "program": "dft", "known_error": "On oxides and halides in our tests, it missed measured formation enthalpies by 0.07 eV per atom and volumes by 1% on average. Its competing phases and elements may have used any of our builds. Put on one zero, their energies agreed within 0.13 meV per atom in nine of ten, but about one magnetic run in fifty ended in another state."}, "notes": ["A learned potential took the relaxation's first steps, and DFT finished it. No distortion of lower symmetry was looked for, except any that an order of spins or orbitals brings, so the crystal may be unstable against one.", "The hull is built from a list of measured and predicted phases of these elements, in the same method. Most of those were relaxed by a learned potential and then loosely by DFT, which in a few left the potential's cell as it was.", "The formation energy is relative to fcc Ca, black As (not its usual form) and O₂ molecules.", "The gap in r²SCAN is typically 20 to 30% too narrow, by our tests."], "structure": {"cell": {"a": 4.831, "c": 10.293}, "sites": [["Ca", "2a", 0, 0, 0.25], ["As", "4d", "1/3", "2/3", 0], ["O", "12k", 0.3762, 0, 0.1]], "relaxed_in": "r²SCAN", "before_relaxation": {"source": "a guess, made by putting other elements into another crystal's structure, and relaxing or resizing it with learned potentials", "space_group": "P6_3/mcm", "cell": {"a": 4.83, "c": 10.323}, "sites": [["Ca", "2a", 0, 0, 0.25], ["As", "4d", "1/3", "2/3", 0], ["O", "12k", 0.3754, 0, 0.0999]]}}, "values": {"formation_energy_eV_per_atom": -1.929, "energy_above_hull_meV_per_atom": 6, "cohesive_energy_eV_per_atom": 4.69, "band_gap_eV": 4.43, "gap_is_direct": false, "least_direct_gap_eV": 4.7, "density_g_per_cm3": 4.57, "volume_Å3_per_atom": 11.56, "magnetic_order": "none", "dimensions_of_bonding": 3, "is_polar": false, "nearest_neighbours_Å": {"As–O": 1.83, "Ca–O": 2.38}, "neighbours": {"Ca": "6 O at 2.38 Å [CaO₆ trigonal prism]", "As": "6 O at 1.83 Å [AsO₆ octahedron, angles 81 to 97°]", "O": "2 As at 1.83 Å (99° apart) and 1 Ca at 2.38 Å"}, "lowest_mixture_of_other_formulas": [{"formula": "Ca2As2O7", "space_group": "P-1", "share_of_atoms": 0.611, "formation_energy_eV_per_atom": -2.277, "structure_is_by_analogy": true}, {"formula": "As2O5", "space_group": "P2_12_12_1", "share_of_atoms": 0.389, "formation_energy_eV_per_atom": -1.209, "structure_is_from": "the Materials Project"}], "energy_above_that_mixture_meV_per_atom": -67}, "notes_on_the_results": {"notes": ["Through its 6 O, Ca shares corners with 12 As. Through its 6 O, As shares edges with 3 As, and corners with 6 Ca.", "The crystal lies 6 meV per atom above another structure of this formula, one from the Materials Project in space group P-31m. That structure has a formation energy of −1.935 eV per atom and 11.5 Å³ per atom, and is listed with 9 atoms in its primitive cell. On its own mesh of k-points, that structure's gap is 4.5 eV in r²SCAN. The Materials Project or the COD lists a sample in that space group.", "The relaxed crystal is itself among the listed phases, one built by analogy with a form of SrAs₂O₆.", "No moments survive from a start with parallel spins.", "The band gap is indirect, from K to Γ. The least direct gap lies at Γ."]}, "run_times": {"relaxation_and_ground_state": ["The learned potential PET-MAD, first guess at the structure, which DFT may not use (18 atoms): 15 s on 4 vCPUs (AMD EPYC).", "r²SCAN single point, 2 runs (18 atoms): 11 s (75 k-points, spin-polarised) and 13 s (256 k-points) on 4 vCPUs (AMD EPYC).", "r²SCAN relaxation (18 atoms, 75 k-points, 5 steps): 12 s on 4 vCPUs (AMD EPYC).", "r²SCAN single point with band energies, 2 runs (18 atoms, 75 k-points): 8 s (bands at 14 k-points) and 19 s (bands at 46 k-points) on 4 vCPUs (AMD EPYC).", "Together these used 5.2 vCPU-minutes."]}}